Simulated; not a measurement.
{"formula": "Cs2BaSnO4", "space_group": "I-4", "property": "effective masses", "method": {"name": "r²SCAN+rVV10 without spin–orbit coupling or phonons, as the bare bands' conductivity masses, averaged over each edge's carriers at 300 K", "program": "The DFT code and BoltzTraP2 26.3.1", "known_error": "We have no test on bands as narrow as its holes', whose masses depend strongly on the functional, and whose real carriers often hop as small polarons, while in our tests the electrons' masses of 12 semiconductors were 8% off HSE06's."}, "notes": ["A carrier's mass is the harmonic mean over directions.", "The distance to the next band is the least at one k-point, among the states within 0.1 eV of the edge.", "Spin–orbit coupling on its heavy atoms can change the masses markedly.", "Coordinates of k are in the reciprocal axes of the conventional cell.", "The remaining notes are on the crystal's structure and ground state.", "The gap in r²SCAN+rVV10 is typically 20 to 30% too narrow, by our tests."], "structure": {"cell": {"a": 6.701, "c": 8.474}, "sites": [["Cs", "2a", 0, 0, 0], ["Cs", "2c", 0, 0.5, 0.25], ["Ba", "2b", 0, 0, 0.5], ["Sn", "2d", 0, 0.5, 0.75], ["O", "8g", 0.1525, 0.2993, 0.6309]], "relaxed_in": "r²SCAN+rVV10", "starting_structure": "a calculated one from the Alexandria database"}, "values": {"electron_mass_mₑ": 0.43, "electron_masses_by_direction_mₑ": {"in the ab plane": 0.43, "along c": 0.42}, "electron_density_of_states_mass_mₑ": 0.42, "effective_density_of_conduction_states_at_300_K_per_cm3": 6.8e+18, "conduction_bottom_at": "Γ", "distance_to_the_next_conduction_band_eV": 2.09, "hole_mass_mₑ": 3.9, "hole_masses_by_direction_mₑ": {"in the ab plane": 2.7, "along c": 49}, "hole_density_of_states_mass_mₑ": 14, "effective_density_of_valence_states_at_300_K_per_cm3": 1.3e+21, "valence_top_at": "near k = (0.02, 0.47, 0.04)", "distance_to_the_next_valence_band_eV": 0.0}, "ground_state": {"method": "r²SCAN+rVV10", "program": "dft", "energy_above_hull_meV_per_atom": 100, "magnetic_order": "none"}, "run_times": {"this_property": ["r²SCAN+rVV10 single point with band energies, 3 runs (8 atoms, 4×4×4 k-mesh): from 5 s (bands at 1 k-point) to 23 s (bands at 46 k-points) on 4 vCPUs, summing to 46 s.", "r²SCAN+rVV10 single point with band energies, 4 runs (8 atoms, 4×4×4 k-mesh): from 8 s (bands at 294 k-points) to 25 s (bands at 320 k-points) on 16 vCPUs, summing to 68 s.", "BoltzTraP2, band interpolation and Boltzmann transport (8 atoms, 6 bands, 583 irreducible k-points): 21 s on 4 vCPUs (AMD EPYC).", "Together these used 23 vCPU-minutes."]}}